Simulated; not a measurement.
{"material": "amorphous Al₆₁Si₁₆P₁₂B₁₁ oxide", "family": "silicate glasses and oxynitrides", "design": {"base": "Al", "second": "B", "second_percent": 11, "third": "Si", "third_percent": 16, "fourth": "P", "fourth_percent": 12, "nitrogen": 0}, "nominal_atomic_percent": {"Al": 22.59, "B": 4.07, "O": 62.96, "P": 4.44, "Si": 5.93}, "method": "One cell of this glass, which learned potentials quenched from the melt and DFT then relaxed. One cell's values scatter about the glass's. Springs kept the hot anions from pairing. So fast a quench leaves more disorder than a real glass has, and the composition may really crystallise or unmix. VASP then calculated the cells in r²SCAN+rVV10 at one k-point, without spin. A cell counts as relaxed if no force is over 0.15 eV/Å. A learned potential proposes how the ions follow a strain or a field, and directions in which it slides are pinned. That can leave one cell's modulus a fifth too high. The moduli are Voigt's averages, an upper bound. Neighbours are counted within 1.32 times the cation's usual distance to its three nearest anions, and their means are over the cations. The mean bond length averages each kind of bond's median. The formation energy is from the elements' crystals and molecules, whose runs had their own cutoff and k-meshes, with no correction. The electrons' responses are plain r²SCAN's. The spectrum is of independent electrons on a finer mesh, with the empty bands raised by HSE06's shift. Tauc's line is fitted where α is 30,000 to 200,000 per cm, and no gap is given where it ends well below the cells' lowest transitions. The index is at 633 nm, from ε∞ in a finite field, with that spectrum's dispersion.", "check_against_measurements": {"summary": "Against measurements on dense films and bulk glasses of oxides and oxynitrides, this method's mean error, and its root-mean-square error in a change, were: density 1% low and 5% (45 cases); Young's modulus 18% low and 21% (29 cases); index 1% high and 3% (34 cases); dielectric constant κ 3% low and 37% (76 cases); Tauc gap 13% low and 23% (31 cases, and 1 with no value). Over amorphous materials of all sorts, they were 1% high and 2% for 50 bond lengths, and 1% high and 13% for 53 coordination numbers. No formation energy or thermal conductivity was compared.", "properties": {"density": {"bar": "met", "least_change_taken_as_resolved": "12%"}, "Young's modulus": {"bar": "missed, with an error in a change of 21% (23% among films), against a bar of 11% and 64% for predicting no change", "least_change_taken_as_resolved": "26%"}, "refractive index": {"bar": "missed, with an error in a change of 4.1% among films, against a bar of 3.5% and 19% for predicting no change", "least_change_taken_as_resolved": "7%"}, "dielectric constant κ": {"bar": "missed, with an error in a change of 37% (45% among films), against a bar of 15% and 90% for predicting no change", "least_change_taken_as_resolved": "45%"}, "Tauc gap": {"bar": "missed, with an error in a change of 23%, against a bar of 9% and 39% for predicting no change", "least_change_taken_as_resolved": "26%"}, "mean bond length": {"bar": "missed, with an error in a change of 2.7% among films, against a bar of 2% and 22% for predicting no change", "least_change_taken_as_resolved": "4%"}, "mean coordination number": {"bar": "missed, with an error in a change of 13% (15% among films), against a bar of 10% and 69% for predicting no change", "least_change_taken_as_resolved": "17%"}}}, "atoms_in_the_cell": {"Al": 22, "B": 4, "O": 61, "P": 4, "Si": 6}, "density_g_per_cm3": 2.773, "youngs_modulus_gpa": 95.685, "mean_coordination": 4.139, "mean_bond_length_angstrom": 1.703, "formation_energy_ev_per_atom": -2.984, "static_dielectric_constant": 5.788, "refractive_index": 1.589, "tauc_gap_ev": 6.644, "bulk_modulus_gpa": 70.463, "shear_modulus_gpa": 37.562, "electronic_dielectric_constant": 2.494, "hse06_gap_between_levels_at_gamma_ev": 6.083, "failures": [], "structure_from_the_learned_potential": {"cubic_cell_side_angstrom": 10.46, "positions_angstrom": {"Al": [[2.621, 3.21, 6.097], [7.576, 4.75, 9.815], [9.907, 7.975, 2.311], [2.476, 2.529, 8.809], [0.675, 6.374, 8.377], [4.089, 2.238, 3.926], [0.221, 3.763, 0.09], [0.189, 1.764, 7.728], [9.9, 4.309, 6.053], [3.188, 3.757, 1.242], [10.093, 10.34, 10.451], [7.803, 5.128, 4.263], [8.019, 5.746, 7.439], [9.499, 0.18, 2.908], [10.336, 8.948, 5.39], [4.316, 5.193, 3.969], [7.73, 2.686, 7.499], [1.439, 2.342, 2.524], [3.691, 7.223, 8.257], [1.898, 6.169, 5.747], [5.422, 8.752, 1.332], [2.212, 7.944, 3.802]], "B": [[6.17, 0.422, 7.293], [3.881, 4.453, 8.849], [1.97, 6.056, 0.24], [8.728, 2.24, 9.978]], "O": [[9.516, 9.623, 1.486], [8.073, 4.745, 5.941], [9.516, 1.519, 0.337], [1.364, 4.028, 3.281], [10.258, 0.198, 8.502], [8.029, 6.387, 9.259], [6.444, 4.651, 0.589], [4.277, 5.72, 8.968], [0.239, 6.361, 2.967], [7.951, 6.819, 3.699], [3.794, 8.927, 8.871], [0.965, 5.421, 9.904], [9.445, 2.717, 6.827], [7.951, 1.776, 9.002], [8.926, 3.649, 10.064], [1.297, 9.825, 0.126], [2.236, 7.346, 10.28], [6.266, 2.214, 1.586], [1.306, 4.482, 5.901], [3.427, 3.769, 7.709], [6.171, 8.433, 4.961], [9.951, 4.364, 1.681], [4.759, 7.627, 6.867], [8.71, 9.034, 9.458], [5.146, 0.591, 8.226], [5.853, 5.831, 4.506], [5.492, 7.566, 2.6], [7.951, 1.016, 3.122], [9.873, 5.589, 7.393], [7.195, 4.272, 8.163], [6.757, 1.453, 6.713], [0.332, 8.036, 8.447], [3.893, 3.754, 4.901], [1.569, 2.969, 0.888], [1.021, 7.596, 5.178], [8.957, 7.215, 1.016], [7.178, 7.171, 6.875], [3.047, 6.392, 4.348], [0.732, 2.866, 9.049], [1.804, 2.018, 7.116], [0.867, 10.341, 5.789], [6.512, 8.165, 0.105], [3.646, 3.559, 9.927], [2.925, 9.428, 4.366], [2.967, 0.849, 9.139], [1.468, 8.272, 2.21], [9.157, 8.999, 6.653], [9.619, 4.533, 4.199], [3.297, 10.17, 6.841], [0.366, 1.22, 3.133], [5.61, 1.416, 3.842], [6.12, 10.241, 1.97], [3.224, 2.295, 2.433], [9.666, 9.069, 3.801], [2.237, 6.535, 7.45], [2.907, 1.542, 5.02], [2.62, 5.446, 1.212], [3.741, 9.079, 1.128], [4.677, 4.305, 2.395], [6.471, 9.535, 7.085], [7.214, 4.0, 3.126]], "P": [[6.124, 8.162, 6.481], [6.513, 1.063, 2.646], [3.754, 10.335, 8.302], [0.1, 4.852, 2.972]], "Si": [[8.021, 7.729, 10.288], [6.22, 3.847, 1.925], [2.423, 0.032, 5.458], [9.707, 9.143, 8.13], [6.403, 7.238, 3.837], [2.23, 8.733, 0.795]]}}, "structure_relaxed_by_dft": {"cubic_cell_side_angstrom": 10.449, "positions_angstrom": {"Al": [[2.624, 3.196, 6.095], [7.556, 4.757, 9.795], [9.901, 7.967, 2.316], [2.474, 2.519, 8.802], [0.682, 6.371, 8.377], [4.07, 2.225, 3.913], [0.206, 3.767, 0.081], [0.19, 1.771, 7.719], [9.889, 4.304, 6.044], [3.181, 3.742, 1.235], [10.06, 10.339, 0.003], [7.796, 5.12, 4.253], [8.014, 5.752, 7.426], [9.476, 0.174, 2.925], [10.328, 8.926, 5.398], [4.311, 5.177, 3.961], [7.702, 2.692, 7.482], [1.425, 2.328, 2.509], [3.718, 7.211, 8.207], [1.893, 6.147, 5.742], [5.406, 8.748, 1.309], [2.222, 7.926, 3.811]], "B": [[6.156, 0.425, 7.307], [3.895, 4.447, 8.835], [1.954, 6.057, 0.271], [8.693, 2.245, 9.969]], "O": [[9.494, 9.615, 1.499], [8.069, 4.753, 5.932], [9.477, 1.526, 0.347], [1.362, 4.014, 3.271], [10.238, 0.219, 8.504], [8.023, 6.389, 9.242], [6.434, 4.652, 0.59], [4.291, 5.72, 8.94], [0.253, 6.346, 2.938], [7.947, 6.805, 3.67], [3.761, 8.898, 8.852], [0.956, 5.418, 9.904], [9.424, 2.712, 6.82], [7.909, 1.787, 8.991], [8.906, 3.661, 10.04], [1.28, 9.847, 0.141], [2.183, 7.357, 10.318], [6.268, 2.202, 1.573], [1.301, 4.463, 5.895], [3.44, 3.75, 7.695], [6.187, 8.424, 4.933], [9.93, 4.34, 1.686], [4.768, 7.631, 6.827], [8.719, 9.032, 9.459], [5.176, 0.548, 8.3], [5.849, 5.823, 4.492], [5.476, 7.555, 2.575], [7.927, 1.004, 3.129], [9.87, 5.591, 7.383], [7.176, 4.281, 8.148], [6.7, 1.475, 6.713], [0.344, 8.037, 8.415], [3.897, 3.738, 4.895], [1.556, 2.971, 0.881], [1.015, 7.567, 5.171], [8.953, 7.208, 1.016], [7.185, 7.18, 6.867], [3.044, 6.369, 4.345], [0.726, 2.87, 9.037], [1.809, 2.005, 7.115], [0.896, 10.293, 5.816], [6.498, 8.163, 0.083], [3.65, 3.554, 9.919], [2.958, 9.387, 4.394], [2.971, 0.842, 9.142], [1.464, 8.296, 2.239], [9.135, 9.011, 6.647], [9.616, 4.541, 4.192], [3.37, 10.203, 6.837], [0.352, 1.218, 3.15], [5.575, 1.384, 3.805], [6.138, 10.221, 1.936], [3.209, 2.28, 2.418], [9.654, 9.052, 3.812], [2.244, 6.52, 7.44], [2.894, 1.533, 5.007], [2.629, 5.436, 1.223], [3.732, 9.107, 1.114], [4.674, 4.277, 2.4], [6.463, 9.536, 7.049], [7.211, 3.977, 3.13]], "P": [[6.137, 8.165, 6.453], [6.502, 1.049, 2.628], [3.769, 10.32, 8.318], [0.101, 4.841, 2.963]], "Si": [[8.014, 7.725, 10.274], [6.22, 3.835, 1.922], [2.45, 0.018, 5.473], [9.705, 9.15, 8.12], [6.397, 7.227, 3.808], [2.212, 8.754, 0.811]]}}, "run_times": ["melt and quench on the learned potential PET-MAD-S 1.6 (with VASP's single points, to correct its pressure), 6 runs (97 to 103 atoms): 5,114 to 8,011 s each on 4 vCPUs (AMD EPYC).", "r²SCAN+rVV10 relaxation in VASP, 6 runs (97 to 103 atoms): 215 to 343 s each on 16 vCPUs (AMD EPYC, Intel Xeon).", "r²SCAN response to a field in VASP, 4 runs (97 to 103 atoms): 477 to 992 s each on 16 vCPUs (AMD EPYC, Intel Xeon).", "r²SCAN+rVV10 force constants in VASP, 4 runs (97 to 103 atoms): 391 to 649 s each on 16 vCPUs (AMD EPYC, Intel Xeon).", "r²SCAN+rVV10 elastic constants in VASP, 6 runs (97 to 103 atoms): 513 to 991 s each on 16 vCPUs (AMD EPYC, Intel Xeon).", "HSE06 levels in VASP, 4 runs (97 to 103 atoms): 84 to 226 s each on 16 vCPUs (AMD EPYC, Intel Xeon).", "r²SCAN optical spectrum in VASP, 4 runs (97 to 103 atoms): 383 to 604 s each on 16 vCPUs (AMD EPYC, Intel Xeon)."]}